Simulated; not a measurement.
{"material": "amorphous GaLaO₃ on monolayer WSe₂", "family": "amorphous insulators on monolayer channels", "design": {"channel": "WSe2", "host": "Ga", "guest": "La", "share": 0.5, "nitrogen": 0}, "what": "one periodic stack of amorphous GaLaO₃ and monolayer WSe₂, with two interfaces", "formula": "Ga25La25W12H8O79Se24", "method": "A stack is periodic, with one perfect trigonal prismatic sheet of 12 formula units between the two faces of a film of the insulator. The film was melted and quenched alone by the learned potential PET-MAD, with every mass set to 25 u, and four hydrogens on each face, which extra anions balance (two H₂O in an oxide). Restraints kept it within 21 Å, the anions apart, and each hydrogen on an anion near its face. That potential, with D3's dispersion, laid the sheet on the film and set the stack's height. Then r²SCAN+rVV10 relaxed its atoms for up to about eight steps at Γ, and r²SCAN at one other k-point lined up the sheet and the film's middle by the potentials at their atoms. The insulator's edges are medians over 6 cells of the glass alone, which PET-MAD quenched and r²SCAN relaxed. They are from PBE0 with 1/ε∞ of exact exchange, in one snapshot of PET-MAD's zero-point and 300 K vibrations. The sheet is cut from the 2H crystal, as r²SCAN+rVV10 relaxes that. Its edges are the free sheet's in HSE06, each moved as spin–orbit coupling moves r²SCAN's. The code is our DFT code, but for the crystal, the spin–orbit shifts and the glass's ε∞, which are VASP's.", "check_against_measurements": {"summary": "This method failed its check, against 20 barriers for holes by photoemission on MoS₂ and WS₂ of one or more layers. A change of insulator was 1.31 eV off (root mean square), where 0.5 was allowed and predicting no change gives 1.28. The values were 1.0 eV off, and the worst, one each of TiO₂ and ZnO, 2.5 eV. Three changes of channel on silica were 0.95 eV off, against 0.57. Six conduction edges by internal photoemission were from 0.4 eV too low to 1.4 eV too high. These figures are from before hydrogen was tethered to the anions in the melt. The channel's gap, which the barrier for electrons subtracts, is unchecked, as are the density, the permittivity and the bonds.", "properties": {}}, "caveats": ["The barriers rest on the dipoles of the film's faces, which the potential and the assumed amount of hydrogen set, and the standard errors leave that out. The potential feels no long-range field, and nothing keeps a film unpolarised. So a stack's barriers are for the film's middle, between faces whose own can differ by 2 eV. An insulator that is grown on a sheet may meet it quite differently, and its screening of the sheet's gap isn't included.", "A stack has a gap if r²SCAN gives it over 0.3 eV at its one k-point. The others are averaged in, and the mean is unsound if they are the majority.", "By our own rule, a cell is partly crystallised if its cations' strongest Bragg peak is over half a perfect crystal's. Glassy ones have 0.15 to 0.4 of it, and some lie between.", "The hybrid's gaps of these glasses can miss those of real films by about 2 eV either way. Silica's is 9.9 eV against a measured 8.9 (Afanas'ev and Stesmans, 2000).", "The quick quench leaves defects in some films, such as molecules of water, or silicon with under four anions."], "this_stack": {"electron_barrier_ev": 2.147, "hole_barrier_ev": 1.366, "r2scan_gap_at_one_k_point_ev": 2.015}, "mean_of_all_stacks": {"electron_barrier_ev": 1.962, "hole_barrier_ev": 1.552, "percent_with_a_gap": 100.0}, "partly_crystallised": false, "strongest_bragg_peak_of_the_cations": 0.164, "closest_pair_across_without_hydrogen": {"atoms": "Se–O", "angstrom": 3.02}, "hydrogens_on_no_anion": 0, "oxygens_with_two_or_more_hydrogens": 0, "quench_ps": 15.0, "structure_from_learned_potential": {"lattice_angstrom": [[11.424, 0.0, 0.0], [-5.712, 9.894, 0.0], [0.0, 0.0, 25.312]], "sites_fractional": [["W", 0.1519, 0.6747, 0.077], ["Se", 0.8183, 0.3421, 0.0121], ["Se", 0.8159, 0.3422, 0.1445], ["W", 0.3182, 0.0109, 0.0773], ["Se", 0.9839, 0.6754, 0.0116], ["Se", 0.9839, 0.6741, 0.1407], ["W", 0.1498, 0.1756, 0.0802], ["Se", 0.817, 0.8447, 0.0122], ["Se", 0.818, 0.8419, 0.1443], ["W", 0.3174, 0.5105, 0.0788], ["Se", 0.9846, 0.1774, 0.0148], ["Se", 0.9828, 0.1766, 0.1456], ["W", 0.4852, 0.8429, 0.0775], ["Se", 0.1507, 0.5077, 0.0123], ["Se", 0.1515, 0.5105, 0.1442], ["W", 0.4846, 0.3427, 0.0783], ["Se", 0.1506, 0.011, 0.0128], ["Se", 0.1507, 0.0073, 0.1439], ["W", 0.6517, 0.6774, 0.0781], ["Se", 0.316, 0.3423, 0.0149], ["Se", 0.3189, 0.3437, 0.1448], ["W", 0.8172, 0.0089, 0.0792], ["Se", 0.4843, 0.6756, 0.0123], ["Se", 0.4853, 0.6776, 0.1436], ["W", 0.651, 0.177, 0.0781], ["Se", 0.3184, 0.8432, 0.0116], ["Se", 0.3172, 0.8432, 0.1422], ["W", 0.8162, 0.5069, 0.0776], ["Se", 0.485, 0.1772, 0.0117], ["Se", 0.4832, 0.1764, 0.143], ["W", 0.9829, 0.8433, 0.0773], ["Se", 0.6509, 0.5099, 0.0124], ["Se", 0.651, 0.5095, 0.1441], ["W", 0.9841, 0.3443, 0.0792], ["Se", 0.6526, 0.0103, 0.0127], ["Se", 0.6497, 0.0096, 0.1438], ["O", 0.4743, 0.8052, 0.7044], ["O", 0.8189, 0.5693, 0.2771], ["O", 0.2484, 0.9866, 0.2667], ["O", 0.818, 0.754, 0.5272], ["O", 0.9696, 0.9144, 0.2948], ["O", 0.3842, 0.3986, 0.3478], ["O", 0.7073, 0.1795, 0.5351], ["Ga", 0.3273, 0.8171, 0.4942], ["Ga", 0.9957, 0.3111, 0.8272], ["O", 0.5566, 0.9143, 0.587], ["La", 0.4238, 0.5516, 0.4258], ["Ga", 0.665, 0.2618, 0.6956], ["O", 0.813, 0.3996, 0.7375], ["O", 0.7372, 0.7991, 0.6255], ["Ga", 0.7902, 0.3128, 0.4098], ["O", 0.3402, 0.9095, 0.7919], ["La", 0.5871, 0.5438, 0.2965], ["Ga", 0.1559, 0.7266, 0.6089], ["O", 0.9768, 0.8158, 0.4342], ["La", 0.1008, 0.2214, 0.5935], ["Ga", 0.1341, 0.8605, 0.397], ["O", 0.8444, 0.5709, 0.8186], ["O", 0.8061, 0.2855, 0.3373], ["La", 0.2099, 0.5704, 0.7091], ["O", 0.6491, 0.1594, 0.7579], ["O", 0.2747, 0.8777, 0.6521], ["La", 0.399, 0.1393, 0.7922], ["O", 0.1564, 0.2042, 0.2789], ["La", 0.4443, 0.6229, 0.5736], ["O", 0.9132, 0.1387, 0.7945], ["O", 0.087, 0.7441, 0.3417], ["O", 0.0304, 0.573, 0.6473], ["La", 0.8403, 0.8824, 0.3792], ["Ga", 0.6834, 0.11, 0.605], ["O", 0.6208, 0.9278, 0.8087], ["O", 0.4049, 0.5031, 0.731], ["La", 0.5158, 0.9058, 0.3987], ["O", 0.6546, 0.6422, 0.376], ["O", 0.2036, 0.0941, 0.5688], ["O", 0.9749, 0.0665, 0.5121], ["La", 0.3537, 0.1209, 0.6332], ["La", 0.0311, 0.7586, 0.2603], ["O", 0.3276, 0.6802, 0.7885], ["O", 0.1038, 0.4013, 0.3147], ["O", 0.8291, 0.6615, 0.7035], ["Ga", 0.7459, 0.3351, 0.806], ["O", 0.0197, 0.7882, 0.6107], ["O", 0.37, 0.6886, 0.3568], ["La", 0.1136, 0.5673, 0.3815], ["Ga", 0.2034, 0.7325, 0.8203], ["O", 0.07, 0.3433, 0.6704], ["Ga", 0.8369, 0.9666, 0.6544], ["O", 0.4237, 0.7271, 0.4875], ["O", 0.1225, 0.7958, 0.8662], ["La", 0.7927, 0.6205, 0.6081], ["O", 0.3291, 0.2895, 0.4519], ["Ga", 0.8664, 0.353, 0.5229], ["O", 0.6249, 0.2657, 0.4394], ["O", 0.5477, 0.5247, 0.4985], ["O", 0.8541, 0.3195, 0.8521], ["La", 0.0702, 0.8659, 0.7061], ["O", 0.2443, 0.0738, 0.7228], ["O", 0.5545, 0.5453, 0.6375], ["O", 0.525, 0.3009, 0.6977], ["O", 0.8279, 0.4899, 0.5269], ["O", 0.8565, 0.4972, 0.3916], ["O", 0.7011, 0.9071, 0.4387], ["O", 0.4206, 0.426, 0.8972], ["O", 0.1098, 0.3414, 0.8866], ["O", 0.5927, 0.3258, 0.8289], ["O", 0.6056, 0.6531, 0.8154], ["O", 0.4381, 0.8539, 0.2618], ["Ga", 0.7791, 0.4339, 0.3235], ["O", 0.0845, 0.6742, 0.7564], ["La", 0.0614, 0.9016, 0.5274], ["O", 0.9775, 0.0623, 0.9013], ["O", 0.204, 0.6123, 0.8748], ["O", 0.1913, 0.0393, 0.3752], ["O", 0.3772, 0.5398, 0.2626], ["La", 0.648, 0.5221, 0.8767], ["La", 0.7679, 0.5891, 0.4618], ["O", 0.1998, 0.4617, 0.4297], ["La", 0.1284, 0.2084, 0.7352], ["O", 0.7756, 0.2965, 0.6364], ["O", 0.5705, 0.127, 0.2465], ["Ga", 0.4388, 0.8743, 0.6444], ["Ga", 0.2521, 0.3816, 0.3014], ["La", 0.7474, 0.9224, 0.5289], ["O", 0.2657, 0.2528, 0.8107], ["Ga", 0.5562, 0.1683, 0.5032], ["Ga", 0.4163, 0.0114, 0.2818], ["La", 0.9208, 0.1788, 0.2978], ["O", 0.8313, 0.7432, 0.893], ["O", 0.0157, 0.0336, 0.6676], ["Ga", 0.3416, 0.6714, 0.2854], ["O", 0.8342, 0.0874, 0.6066], ["Ga", 0.8943, 0.5806, 0.7487], ["O", 0.7001, 0.9541, 0.3232], ["La", 0.6325, 0.7033, 0.7224], ["O", 0.1955, 0.7863, 0.5401], ["O", 0.4858, 0.2482, 0.5451], ["O", 0.7574, 0.9524, 0.7185], ["La", 0.349, 0.5045, 0.8272], ["La", 0.2262, 0.2059, 0.9001], ["Ga", 0.1472, 0.0496, 0.304], ["La", 0.8057, 0.8994, 0.8451], ["O", 0.9633, 0.1222, 0.3737], ["Ga", 0.4599, 0.8558, 0.7732], ["Ga", 0.7425, 0.0678, 0.765], ["Ga", 0.9625, 0.3919, 0.6332], ["Ga", 0.9561, 0.7487, 0.8448], ["O", 0.5931, 0.355, 0.3212], ["Ga", 0.4106, 0.345, 0.5176], ["O", 0.1676, 0.6293, 0.265], ["O", 0.3, 0.4002, 0.5494], ["Ga", 0.4458, 0.4078, 0.6824], ["O", 0.2832, 0.2809, 0.6563], ["O", 0.1292, 0.4057, 0.7787], ["O", 0.9529, 0.8645, 0.792], ["O", 0.9121, 0.3162, 0.4556], ["O", 0.0008, 0.3657, 0.5644], ["La", 0.4258, 0.2192, 0.3849], ["La", 0.0858, 0.2359, 0.4472], ["O", 0.4506, 0.9987, 0.4763], ["O", 0.4469, 0.0332, 0.352], ["O", 0.5491, 0.0842, 0.6539], ["O", 0.2977, 0.06, 0.8777], ["O", 0.2329, 0.7894, 0.4296], ["O", 0.3048, 0.6777, 0.619], ["H", 0.4516, 0.8611, 0.2238], ["H", 0.6397, 0.9287, 0.2932], ["H", 0.1201, 0.5307, 0.2672], ["H", 0.5948, 0.2166, 0.2586], ["H", 0.1297, 0.432, 0.8968], ["H", 0.9564, 0.1293, 0.9142], ["H", 0.165, 0.6331, 0.9046], ["H", 0.237, 0.9601, 0.8767]]}, "structure_after_r2scan": {"lattice_angstrom": [[11.424, 0.0, 0.0], [-5.712, 9.894, 0.0], [0.0, 0.0, 25.312]], "sites_fractional": [["W", 0.088, 0.6742, 0.0767], ["Se", 0.7538, 0.3406, 0.0106], ["Se", 0.7524, 0.3397, 0.1437], ["W", 0.2546, 0.0076, 0.0773], ["Se", 0.9207, 0.6734, 0.0107], ["Se", 0.9196, 0.6738, 0.1416], ["W", 0.087, 0.1736, 0.0782], ["Se", 0.754, 0.8411, 0.0103], ["Se", 0.7542, 0.8407, 0.1432], ["W", 0.2537, 0.5083, 0.0776], ["Se", 0.921, 0.1748, 0.0119], ["Se", 0.9194, 0.1736, 0.1437], ["W", 0.4203, 0.8401, 0.0761], ["Se", 0.0865, 0.5067, 0.0111], ["Se", 0.0857, 0.5067, 0.1431], ["W", 0.42, 0.3402, 0.078], ["Se", 0.0882, 0.0075, 0.0115], ["Se", 0.0874, 0.0061, 0.1436], ["W", 0.5878, 0.6751, 0.077], ["Se", 0.2535, 0.3417, 0.013], ["Se", 0.2537, 0.3414, 0.1441], ["W", 0.7539, 0.0065, 0.0769], ["Se", 0.4203, 0.6732, 0.0105], ["Se", 0.421, 0.6752, 0.1428], ["W", 0.5869, 0.1749, 0.0771], ["Se", 0.2537, 0.8411, 0.0102], ["Se", 0.255, 0.841, 0.1427], ["W", 0.7539, 0.506, 0.0773], ["Se", 0.4203, 0.1749, 0.0111], ["Se", 0.4206, 0.1737, 0.1437], ["W", 0.9203, 0.841, 0.0765], ["Se", 0.5872, 0.5068, 0.012], ["Se", 0.5877, 0.508, 0.1435], ["W", 0.9192, 0.3406, 0.0774], ["Se", 0.5877, 0.008, 0.0106], ["Se", 0.5869, 0.007, 0.1419], ["O", 0.4868, 0.803, 0.7054], ["O", 0.8402, 0.5688, 0.2749], ["O", 0.263, 0.9865, 0.2632], ["O", 0.8341, 0.7545, 0.527], ["O", 0.9879, 0.9125, 0.2949], ["O", 0.4057, 0.4033, 0.3479], ["O", 0.7261, 0.1803, 0.535], ["Ga", 0.3474, 0.8188, 0.4949], ["Ga", 0.0094, 0.311, 0.8269], ["O", 0.5718, 0.916, 0.5868], ["La", 0.4469, 0.5563, 0.4269], ["Ga", 0.6803, 0.2603, 0.696], ["O", 0.826, 0.3998, 0.7383], ["O", 0.7512, 0.7989, 0.6256], ["Ga", 0.8075, 0.3166, 0.4099], ["O", 0.3543, 0.9081, 0.7944], ["La", 0.6087, 0.5481, 0.298], ["Ga", 0.1721, 0.7271, 0.609], ["O", 0.9985, 0.8168, 0.4334], ["La", 0.115, 0.2183, 0.5944], ["Ga", 0.1545, 0.8596, 0.3957], ["O", 0.8576, 0.5705, 0.8201], ["O", 0.8278, 0.2891, 0.3376], ["La", 0.2258, 0.573, 0.7094], ["O", 0.664, 0.1585, 0.7593], ["O", 0.2905, 0.8767, 0.653], ["La", 0.412, 0.1361, 0.7933], ["O", 0.1778, 0.208, 0.2792], ["La", 0.455, 0.6164, 0.5736], ["O", 0.9282, 0.1378, 0.7948], ["O", 0.1103, 0.7421, 0.3405], ["O", 0.0464, 0.5734, 0.6472], ["La", 0.8611, 0.8852, 0.3808], ["Ga", 0.6995, 0.1111, 0.6053], ["O", 0.6358, 0.9259, 0.8097], ["O", 0.4156, 0.4993, 0.7307], ["La", 0.5335, 0.908, 0.3975], ["O", 0.6761, 0.6438, 0.3779], ["O", 0.2224, 0.0949, 0.5679], ["O", 0.9898, 0.064, 0.5134], ["La", 0.369, 0.119, 0.6334], ["La", 0.053, 0.7568, 0.26], ["O", 0.3419, 0.6795, 0.7899], ["O", 0.1289, 0.411, 0.3137], ["O", 0.8433, 0.6618, 0.7046], ["Ga", 0.7579, 0.3314, 0.8063], ["O", 0.0368, 0.7892, 0.611], ["O", 0.3889, 0.6908, 0.3554], ["La", 0.1315, 0.5657, 0.3844], ["Ga", 0.2168, 0.7303, 0.8217], ["O", 0.0884, 0.3455, 0.6703], ["Ga", 0.8511, 0.9658, 0.6553], ["O", 0.4409, 0.7259, 0.4885], ["O", 0.1345, 0.7891, 0.8692], ["La", 0.8096, 0.6218, 0.6085], ["O", 0.3451, 0.2849, 0.4518], ["Ga", 0.8846, 0.354, 0.523], ["O", 0.6416, 0.2683, 0.4393], ["O", 0.5638, 0.5202, 0.4988], ["O", 0.8676, 0.3181, 0.8526], ["La", 0.0856, 0.8652, 0.707], ["O", 0.2594, 0.0737, 0.7238], ["O", 0.5697, 0.5435, 0.638], ["O", 0.5393, 0.2985, 0.6987], ["O", 0.8468, 0.4912, 0.5274], ["O", 0.8742, 0.5004, 0.3912], ["O", 0.7142, 0.9026, 0.4386], ["O", 0.4301, 0.4231, 0.9005], ["O", 0.1229, 0.3418, 0.8866], ["O", 0.6063, 0.3246, 0.8303], ["O", 0.6174, 0.6494, 0.8158], ["O", 0.4581, 0.8601, 0.2607], ["Ga", 0.7999, 0.4363, 0.3227], ["O", 0.0982, 0.6736, 0.7577], ["La", 0.0772, 0.9017, 0.5273], ["O", 0.984, 0.0666, 0.9059], ["O", 0.2172, 0.6088, 0.8767], ["O", 0.2128, 0.0372, 0.3728], ["O", 0.4008, 0.5443, 0.2615], ["La", 0.6597, 0.5214, 0.8763], ["La", 0.786, 0.59, 0.4623], ["O", 0.2217, 0.4638, 0.4302], ["La", 0.1454, 0.2103, 0.7349], ["O", 0.7931, 0.2969, 0.6371], ["O", 0.5745, 0.1444, 0.2419], ["Ga", 0.4555, 0.8742, 0.6449], ["Ga", 0.2749, 0.3868, 0.3011], ["La", 0.7603, 0.9205, 0.5298], ["O", 0.28, 0.2513, 0.8121], ["Ga", 0.5751, 0.169, 0.503], ["Ga", 0.4322, 0.0154, 0.2795], ["La", 0.9448, 0.1834, 0.3012], ["O", 0.8444, 0.7436, 0.8956], ["O", 0.0304, 0.0332, 0.6685], ["Ga", 0.3616, 0.6748, 0.2838], ["O", 0.8497, 0.0876, 0.6077], ["Ga", 0.9079, 0.5807, 0.7501], ["O", 0.7235, 0.9587, 0.3234], ["La", 0.6448, 0.7011, 0.7217], ["O", 0.2153, 0.7898, 0.5404], ["O", 0.5026, 0.2454, 0.5458], ["O", 0.7702, 0.9495, 0.7193], ["La", 0.3622, 0.5022, 0.8271], ["La", 0.2387, 0.2038, 0.8998], ["Ga", 0.1647, 0.0497, 0.3026], ["La", 0.8226, 0.9012, 0.8455], ["O", 0.9881, 0.126, 0.3766], ["Ga", 0.4741, 0.8548, 0.7744], ["Ga", 0.7566, 0.0658, 0.7656], ["Ga", 0.9799, 0.3927, 0.6331], ["Ga", 0.9693, 0.7462, 0.8473], ["O", 0.6142, 0.3571, 0.321], ["Ga", 0.4257, 0.3404, 0.5176], ["O", 0.1932, 0.6344, 0.2576], ["O", 0.3122, 0.3949, 0.5475], ["Ga", 0.4607, 0.4053, 0.6827], ["O", 0.2989, 0.2791, 0.6558], ["O", 0.1434, 0.4061, 0.7788], ["O", 0.9697, 0.8637, 0.7946], ["O", 0.9322, 0.3223, 0.455], ["O", 0.0191, 0.3659, 0.5642], ["La", 0.4434, 0.2203, 0.3842], ["La", 0.1068, 0.2404, 0.4515], ["O", 0.4727, 0.999, 0.4759], ["O", 0.4679, 0.0368, 0.3494], ["O", 0.5659, 0.0842, 0.6549], ["O", 0.3099, 0.0558, 0.8803], ["O", 0.2546, 0.7914, 0.4295], ["O", 0.3214, 0.6773, 0.619], ["H", 0.4894, 0.8734, 0.2244], ["H", 0.663, 0.9352, 0.2936], ["H", 0.1424, 0.537, 0.2647], ["H", 0.6035, 0.2261, 0.2625], ["H", 0.1472, 0.4358, 0.8945], ["H", 0.9713, 0.1437, 0.91], ["H", 0.1758, 0.6291, 0.9059], ["H", 0.2507, 0.956, 0.8784]]}, "definitions": "The barrier for holes is the channel's valence edge less the insulator's, and that for electrons is the insulator's conduction edge less the channel's. By our own rule, the glass's valence edge passes over one filled level for every 20 anions, which in oxides usually puts it 0.2 to 0.7 eV under the highest, and with nitrogen can put it further. Its conduction edge passes over up to as many empty levels that are spread over fewer than ten atoms.", "run_times": ["r²SCAN and HSE06 on the channel in our DFT code, 2 runs (3 to 12 atoms): 24 to 45 s each on 16 vCPUs (AMD EPYC, Intel Xeon).", "melt, quench and vibrations of the glass with PET-MAD, 6 runs (105 atoms): 1,977 to 2,139 s each on 4 vCPUs (AMD EPYC).", "r²SCAN relaxation of the glass in our DFT code, 6 runs (105 atoms): 121 to 1,697 s each on 16 vCPUs (AMD EPYC).", "levels of the glass in our DFT code, once with HSE06 and twice with dielectric-dependent PBE0, 6 runs (105 atoms): 342 to 593 s each on 16 vCPUs (AMD EPYC, Intel Xeon).", "melt and quench of the film with PET-MAD, 16 runs (137 atoms): 2,317 to 4,117 s each on 4 vCPUs (AMD EPYC).", "relaxation of the sheet on the film with PET-MAD and D3, 16 runs (173 atoms): 213 to 679 s each on 4 vCPUs (AMD EPYC, Intel Xeon).", "r²SCAN+rVV10 relaxation of the stack in our DFT code, 16 runs (173 atoms): 102 to 231 s each on 16 vCPUs (AMD EPYC, Intel Xeon)."]}